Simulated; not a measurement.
{"title": "H* + H* → H₂(g), at two bonded surface atoms (Si–H and C–H) on H-covered 4H-SiC(11-20)", "sort": "recombinative desorption", "process": "epitaxy on 4H-SiC from the vapour, or its doping, pretreatment or contamination", "equation": "H* + H* → H₂(g)", "surface": "H-covered 4H-SiC(11-20): the unreconstructed a-plane. Each dangling bond bears H. The site is two bonded surface atoms (Si and C), which each bear H. In the equation, * marks a group on the surface.", "series": [{"series": "recombinative desorption, as the face changes (reaction: H* + H* → H₂(g); crystal: 4H-SiC; cover of the other sites: H)", "what_changes": "the face", "here": "(11-20), at two bonded surface atoms (Si–H and C–H)"}, {"series": "recombinative desorption, as the reaction changes (crystal: 4H-SiC; face: (11-20); cover of the other sites: H; site: two bonded surface atoms)", "what_changes": "the reaction", "here": "H* + H* → H₂(g), at two bonded surface atoms (Si–H and C–H)"}], "method": {"slab": "The slab has 5 atomic layers, and was built at the bulk's r²SCAN+rVV10 lattice constants. Its lowest layer is held, as is the underside's ending of H. The top's reconstruction and cover were chosen, and weren't tested against others. For this record DFT relaxed all but the 32 held atoms of the slab's 112 (Si₄₀C₄₀H₃₂), in a periodic cell of 10.65 by 10.07 Å at 90° (1.07 nm²) that is 22.5 Å high.", "dft": "Plane-wave PAW DFT in our DFT code, with a cutoff of 510 eV (around which the plane waves fade out), a 2×2 mesh of k-points shifted from Γ by 0.5 and 0.5 of a step, Gaussian smearing of 0.02 eV and a dipole correction. Each gas is one molecule in a box, at the same cutoff. Structures were converged on r²SCAN+rVV10's own forces, to 0.03 eV/Å unless a doubt says otherwise, by our optimiser, in which a learned potential only chooses the next point. Each energy is then a single point with a search for lower electronic states, magnetic ones included. The values in HSE06-D3(BJ), rev-vdW-DF2, RPBE and ωB97M-V are such single points on r²SCAN+rVV10's structures, and not those methods' own minima or saddles. RPBE has no dispersion term, so can put a state that dispersion binds, as it does a large adsorbed molecule, far too high.", "search": "Paths were searched with the potential PET-MAD (PET-MAD-S 1.6, learned from r²SCAN without spin), with D3(BJ) added. From 3 choices of reacting atoms it relaxed 95 poses with the bonds half made, tried to climb from 3 of them to saddles, and drove the bonds from 10 other starts, and found 12 paths, repeats included. One of the lowest paths was then tried in DFT. Each saddle has a negative curvature in DFT, and was followed down on both sides. A lower path, or another reaction altogether, may exist.", "zero_point_terms": "They are harmonic, from the vibrations of 10 atoms at and around the reacting bonds, with all the others held. Each is for r²SCAN+rVV10's own states, and needn't suit a method whose value is between others."}, "known_errors": ["This sort of step missed our check against measurements. Against 6 measured barriers to the desorption of H₂ from Si, Ge and diamond, and of HCl and HBr from Ge, with zero-point terms added and the lowest of our mechanisms for each, r²SCAN+rVV10 was off by 0.33 eV on average (15% of their mean size), and too high in 4. On the same structures the error was 0.34 eV (15%) in HSE06-D3(BJ), 0.43 eV (19%) in rev-vdW-DF2, 0.49 eV (21%) in RPBE. Of 8 differences over 0.3 eV between those cases, r²SCAN+rVV10 had the right sign in 8, and was off by 0.63 eV (39%) on average. Most of the references rest on desorption peaks with an assumed prefactor, and are uncertain by about 15%. The largest misses, on diamond, are each for one mechanism. ", "In 94 random steps of this kind, a second search with two to four times the tries found a path more than 0.1 eV lower, or one with no barrier, in 6, where barriers averaged 1.0 eV. Six slower ones hadn't ended, and neither search can find a mechanism that wasn't among its routes.", "On our structures, mostly of non-metals, VASP's single points repeated 133 of r²SCAN+rVV10's barriers to 0.008 eV on average (1% of their mean size), and 159 reaction energies to 0.012 eV (1%). A finer k-mesh moved such values by under 0.01 eV on average (under 1%), and by 0.17 eV at most.", "Energies are electronic ones, extrapolated to no smearing, with no zero-point, thermal or entropy terms and no spin–orbit coupling. They hold for this slab and coverage, and the slab's size wasn't varied for this case."], "reacting_bonds": {"site_and_mechanism": "the two groups join and leave", "bonds_to_form": ["H111–H112"], "bonds_to_break": ["Si9–H111", "C8–H112"]}, "outcome": "One saddle was found on the path.", "values": [{"quantity": "barrier", "definition": "The energy of the saddle less that of the surface before the step.", "eV": {"r²SCAN+rVV10": 3.48, "HSE06-D3(BJ)": 3.52, "rev-vdW-DF2": 3.37, "RPBE": 3.35, "ωB97M-V": 3.7}, "agreement": "The slab's 4 methods with dispersion span 0.33 eV, or 9% of r²SCAN+rVV10's value.", "zero_point_term_to_add_eV": {"r²SCAN+rVV10": -0.16}}, {"quantity": "reverse barrier", "definition": "The energy of the saddle less that of the path's end.", "eV": {"r²SCAN+rVV10": 0.51, "HSE06-D3(BJ)": 0.48, "rev-vdW-DF2": 0.6, "RPBE": 0.68, "ωB97M-V": 0.65}, "agreement": "The slab's 4 methods with dispersion span 0.17 eV, or 33% of r²SCAN+rVV10's value.", "zero_point_term_to_add_eV": {"r²SCAN+rVV10": 0.05}}, {"quantity": "reaction energy", "definition": "The energy of the products apart less that of the surface before the step. It's negative where the step releases energy. The surface after is the lowest of 2 relaxed forms.", "eV": {"r²SCAN+rVV10": 3.05, "HSE06-D3(BJ)": 3.15, "rev-vdW-DF2": 2.86, "RPBE": 2.62, "ωB97M-V": 3.17}, "agreement": "The slab's 4 methods with dispersion agree on the sign, and span 0.31 eV, or 10% of r²SCAN+rVV10's value. RPBE, without dispersion, has the same sign as r²SCAN+rVV10.", "zero_point_term_to_add_eV": {"r²SCAN+rVV10": -0.27}}, {"quantity": "reaction energy before anything leaves", "definition": "The energy of the path's end less that of the surface before the step.", "eV": {"r²SCAN+rVV10": 2.97, "HSE06-D3(BJ)": 3.04, "rev-vdW-DF2": 2.78, "RPBE": 2.66, "ωB97M-V": 3.05}, "agreement": "The slab's 4 methods with dispersion agree on the sign, and span 0.27 eV, or 9% of r²SCAN+rVV10's value. RPBE, without dispersion, has the same sign as r²SCAN+rVV10.", "zero_point_term_to_add_eV": {"r²SCAN+rVV10": -0.21}}, {"quantity": "desorption energy of what leaves", "definition": "The energy of the products apart less that of the path's end. It includes the surface's relaxation afterwards, and no barrier to it was searched for.", "eV": {"r²SCAN+rVV10": 0.08, "HSE06-D3(BJ)": 0.12, "rev-vdW-DF2": 0.08, "RPBE": -0.04, "ωB97M-V": 0.12}, "agreement": "The slab's 4 methods with dispersion agree on the sign, and span 0.04 eV. RPBE, without dispersion, has the opposite sign to r²SCAN+rVV10.", "zero_point_term_to_add_eV": {"r²SCAN+rVV10": -0.06}}], "rate_constants": {"about": "log₁₀ of rates in s⁻¹ over one saddle at one site, by harmonic transition-state theory. Each takes its method's energies, and r²SCAN+rVV10's quantum vibrations of the atoms that the zero-point terms cover, with those under 50 cm⁻¹ raised to that. The spread is that of the methods with dispersion. It isn't the whole error, since tunnelling, other paths, anharmonic motion and the other atoms' entropy are left out. None is given where a barrier is too low for the theory, or from a molecule that the method binds by under 3kT. They haven't been checked against measurements, and aren't rates of growth or etching.", "tables": [{"of": "From the surface before the step over the saddle.", "rates": [{"celsius": 1100, "log10_per_second": {"r²SCAN+rVV10": 1.2, "HSE06-D3(BJ)": 1.1, "rev-vdW-DF2": 1.6, "RPBE": 1.7, "ωB97M-V": 0.5}, "spread_in_decades": 1.1}, {"celsius": 1350, "log10_per_second": {"r²SCAN+rVV10": 3.2, "HSE06-D3(BJ)": 3.1, "rev-vdW-DF2": 3.5, "RPBE": 3.6, "ωB97M-V": 2.5}, "spread_in_decades": 1.0}, {"celsius": 1600, "log10_per_second": {"r²SCAN+rVV10": 4.6, "HSE06-D3(BJ)": 4.5, "rev-vdW-DF2": 4.9, "RPBE": 5.0, "ωB97M-V": 4.0}, "spread_in_decades": 0.9}]}]}, "states": {"about": "All of these are r²SCAN+rVV10's, unless a key names another method. An atom's number is its place in the cell, and a bonded neighbour is any atom within about 1.3 times the sum of the covalent radii, which at a saddle can be a mere contact. Energies count from the surface before the step, with any arriving gas far away. An imaginary wavenumber is from DFT's curvature along a direction that the optimiser's model gave, so its size is a lower limit. Stiff vibrations are the harmonic ones above 1300 cm⁻¹, of the atoms around the reacting bonds alone. A slab's gap and edges are those of the whole thin slab at its k-points, surface states and underside included, so they aren't the material's own. Those points omit Γ, so they can overstate even the slab's gap, and serve only to compare states. Where a molecule has no bound empty level, its LUMO is a state of its box. The dipole is the whole cell's, and is positive where its positive end is on top.", "in_order": [{"state": "the surface before the step", "is": "a minimum", "energy_eV": 0.0, "lengths_Å": {"H111–H112": 2.97, "Si9–H111": 1.49, "C8–H112": 1.1}, "stiff_vibrations_per_cm": [2144, 2160, 3021, 3039], "bonded_neighbours_Å": {"C8": "H112 1.10, Si6 1.86, Si9 1.87, Si26 1.88", "Si9": "H111 1.49, C8 1.87, C11 1.87, C23 1.88", "H111": "Si9 1.49", "H112": "C8 1.10"}, "bader_charges_e": {"C8": -2.21, "Si9": 2.88, "H111": -0.71, "H112": 0.03}, "gap_eV": {"r²SCAN+rVV10": 3.95, "HSE06-D3(BJ)": 4.53}, "band_edges_from_the_vacuum_eV": {"r²SCAN+rVV10": {"highest_filled": -5.6, "lowest_empty": -1.65}, "HSE06-D3(BJ)": {"highest_filled": -5.99, "lowest_empty": -1.46}}, "dipole_e_Å": 0.0}, {"state": "the path's start", "is": "a minimum", "energy_eV": 0.0, "lengths_Å": {"H111–H112": 2.98, "Si9–H111": 1.49, "C8–H112": 1.1}}, {"state": "the saddle", "is": "a saddle", "energy_eV": 3.48, "lengths_Å": {"H111–H112": 0.92, "Si9–H111": 1.77, "C8–H112": 1.76}, "angles_deg": {"Si9–H111–H112": 71, "C8–H112–H111": 137}, "imaginary_wavenumber_per_cm": 977, "stiff_vibrations_per_cm": [1623, 2097, 2177, 3056], "bonded_neighbours_Å": {"C8": "Si9 1.77, Si6 1.82, Si26 1.83", "Si9": "H112 1.70, H111 1.77, C8 1.77, C23 1.83, C11 1.84", "H111": "H112 0.92, Si9 1.77", "H112": "H111 0.92, Si9 1.70"}, "bader_charges_e": {"C8": -2.71, "Si9": 2.88, "H111": -0.34, "H112": 0.15}, "gap_eV": {"r²SCAN+rVV10": 2.78, "HSE06-D3(BJ)": 3.4}, "dipole_e_Å": 0.02}, {"state": "the path's end", "is": "a minimum", "energy_eV": 2.97, "lengths_Å": {"H111–H112": 0.75, "Si9–H111": 3.08, "C8–H112": 3.23}, "stiff_vibrations_per_cm": [2127, 3050, 4352], "bonded_neighbours_Å": {"C8": "Si9 1.73, Si6 1.82, Si26 1.84", "Si9": "C8 1.73, C11 1.83, C23 1.83", "H111": "H112 0.75", "H112": "H111 0.75"}, "bader_charges_e": {"C8": -2.77, "Si9": 2.73, "H111": -0.01, "H112": 0.01}, "gap_eV": {"r²SCAN+rVV10": 2.16, "HSE06-D3(BJ)": 2.82}, "dipole_e_Å": -0.03}, {"state": "the surface after the step", "is": "a minimum", "stiff_vibrations_per_cm": [2136, 3045], "bonded_neighbours_Å": {"C8": "Si9 1.73, Si6 1.82, Si26 1.84", "Si9": "C8 1.73, C11 1.83, C23 1.83"}, "bader_charges_e": {"C8": -2.76, "Si9": 2.71}, "gap_eV": {"r²SCAN+rVV10": 2.04, "HSE06-D3(BJ)": 2.71}, "band_edges_from_the_vacuum_eV": {"r²SCAN+rVV10": {"highest_filled": -5.06, "lowest_empty": -3.02}, "HSE06-D3(BJ)": {"highest_filled": -5.43, "lowest_empty": -2.73}}, "dipole_e_Å": -0.06}, {"state": "the leaving gas", "is": "a molecule of H₂", "lengths_Å": {"H111–H112": 0.74}, "stiff_vibrations_per_cm": [4430], "bonded_neighbours_Å": {"H111": "H112 0.74", "H112": "H111 0.74"}, "bader_charges_e": {"H111": 0.0, "H112": 0.0}, "homo_lumo_gap_eV": {"r²SCAN+rVV10": 10.91, "HSE06-D3(BJ)": 11.49}}]}, "structures": {"about": "Positions in Å of the reacting groups and the atoms that hold them, with the vacuum along +z. The slab is periodic in its plane, so two bonded atoms may be printed a cell apart. The minima and saddles are r²SCAN+rVV10's.", "the path's start": "Si6 6.22 2.53 13.34; C8 6.19 4.39 13.31; Si9 4.44 5.05 13.34; C11 4.46 6.92 13.32; C23 3.55 4.41 11.82; Si26 7.11 5.04 11.81; H111 3.76 4.59 14.58; H112 6.71 4.74 14.22", "the saddle": "Si6 6.23 2.58 13.33; C8 6.21 4.40 13.31; Si9 4.59 5.08 13.14; C11 4.46 6.91 13.31; C23 3.52 4.39 11.82; Si26 7.12 5.03 11.85; H111 4.21 4.62 14.80; H112 5.11 4.56 14.67", "the path's end": "Si6 6.22 2.57 13.34; C8 6.21 4.39 13.32; Si9 4.66 5.11 13.07; C11 4.46 6.91 13.30; C23 3.52 4.39 11.82; Si26 7.11 5.04 11.86; H111 3.36 4.53 15.80; H112 4.09 4.35 15.76"}, "run_times": ["relaxations with the learned potential PET-MAD and D3(BJ) (112 atoms): 26 s on 8 vCPUs (AMD EPYC).", "search for the step's paths with the learned potential PET-MAD and D3(BJ) (112 atoms): 1,980 s on 16 vCPUs (AMD EPYC).", "r²SCAN+rVV10 relaxation in our DFT code, with the learned potential PET-MAD choosing the steps, 3 runs (110 to 112 atoms): 43 to 69 s each on 16 vCPUs (AMD EPYC, AMD EPYC 9755, Intel Xeon).", "r²SCAN+rVV10 single point in our DFT code, with a search for lower electronic states, 7 runs (110 to 112 atoms): 64 to 425 s each on 16 vCPUs (AMD EPYC, AMD EPYC 9755, Intel Xeon, Intel Xeon 6975P-C).", "r²SCAN+rVV10 search for saddles and their ends in our DFT code, with the learned potential PET-MAD choosing the steps (112 atoms): 1,023 s on 16 vCPUs (Intel Xeon).", "r²SCAN+rVV10 relaxation of a molecule in our DFT code, with the learned potential PET-MAD choosing the steps (2 atoms): 28 s on 8 vCPUs (Intel Xeon).", "r²SCAN+rVV10 single point of a molecule in our DFT code, with a search for lower electronic states (2 atoms): 29 s on 8 vCPUs (AMD EPYC 9755).", "rev-vdW-DF2 single point of a molecule in our DFT code, with a search for lower electronic states (2 atoms): 17 s on 8 vCPUs (AMD EPYC 9755).", "RPBE single point of a molecule in our DFT code, with a search for lower electronic states (2 atoms): 6 s on 8 vCPUs (AMD EPYC 9755).", "HSE06-D3(BJ) single point of a molecule in our DFT code, with a search for lower electronic states (2 atoms): 12 s on 8 vCPUs (AMD EPYC 9755).", "ωB97M-V single point of a molecule in our DFT code, with a search for lower electronic states (2 atoms): 64 s on 8 vCPUs (AMD EPYC 9755).", "rev-vdW-DF2 single point in our DFT code, with a search for lower electronic states (112 atoms): 41 s on 16 vCPUs (AMD EPYC).", "RPBE single point in our DFT code, with a search for lower electronic states (112 atoms): 38 s on 16 vCPUs (Intel Xeon).", "HSE06-D3(BJ) single point in our DFT code, with a search for lower electronic states (112 atoms): 478 s on 16 vCPUs (Intel Xeon).", "ωB97M-V single point in our DFT code, with a search for lower electronic states (112 atoms): 1,329 s on 16 vCPUs (Intel Xeon).", "rev-vdW-DF2 single points on 3 structures in our DFT code, with a search for lower electronic states (112 atoms): 301 s on 16 vCPUs (Intel Xeon).", "RPBE single points on 3 structures in our DFT code, with a search for lower electronic states (112 atoms): 141 s on 16 vCPUs (Intel Xeon).", "HSE06-D3(BJ) single points on 3 structures in our DFT code, with a search for lower electronic states (112 atoms): 734 s on 16 vCPUs (AMD EPYC).", "ωB97M-V single points on 3 structures in our DFT code, with a search for lower electronic states (112 atoms): 5,340 s on 16 vCPUs (AMD EPYC 9755).", "r²SCAN+rVV10 force constants by finite differences in our DFT code, 4 runs (110 to 112 atoms): 279 to 889 s each on 16 vCPUs (AMD EPYC, Intel Xeon).", "r²SCAN+rVV10 force constants by finite differences in our DFT code (2 atoms): 54 s on 8 vCPUs (AMD EPYC 9755)."]}